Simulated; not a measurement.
{"formula": "Fe2P", "space_group": "P-62m", "property": "relaxed structure and ground state", "method": {"name": "PBE", "program": "dft", "in_general": "The crystal is relaxed with density functional theory in a plane-wave PAW code, using PBE, a GGA functional, with spin. DFT starts from a learned potential's guess (PET-MAD or PET-OMat) where that lies near the starting structure, and from the starting structure too where the guess goes far. A few collinear magnetic orders are tried wherever a moment survives, and the relaxation keeps the starting symmetry unless such an order lowers it. All this is at 0 K, for perfectly ordered crystals, without zero-point energy, spin–orbit coupling, a Hubbard U or long-range dispersion forces."}, "values": {"volume_Å3_per_atom": 11.1, "density_g_per_cm3": 7.11, "formation_energy_eV_per_atom": -0.471, "band_gap_eV": 0.0, "magnetic_order": "ferromagnetic", "net_spin_moment_μB_per_formula_unit": 2.95, "largest_atomic_spin_moment_μB": 2.18}, "structure": {"cell": {"a": 5.8, "c": 3.43}, "sites": [["Fe", "3f", 0.4094, 0, 0], ["Fe", "3g", 0.7428, 0, 0.5], ["P", "1a", 0, 0, 0], ["P", "2d", "1/3", "2/3", 0.5]], "relaxed_in": "PBE", "starting_structure": "a measured one from the Crystallography Open Database", "before_relaxation": {"space_group": "P-62m", "cell": {"a": 5.868, "c": 3.458}, "sites": [["Fe", "3f", 0.404, 0, 0], ["Fe", "3g", 0.745, 0, 0.5], ["P", "1a", 0, 0, 0], ["P", "2d", "1/3", "2/3", 0.5]]}}, "measured": ["Measured at 295 K: a = 5.868 Å and c = 3.458 Å (Fujii et al., Journal of the Physical Society of Japan, 1979; COD 9012615). The relaxed volume is 3.1% smaller. In the measured cell, the relaxed fractional coordinates put every atom within 0.04 Å of its measured place."], "notes_on_the_results": {"notes": ["Relaxed Fe₂P: space group P-62m, 9 atoms in the primitive cell, 11.10 Å³ per atom, 7.11 g/cm³", "Neighbours: Fe1 has 5 P (1 at 2.37 and 4 at 2.45 Å) and 6 Fe (2 at 2.58 and 4 at 2.69 Å). Fe2 has 4 P (2 at 2.19 and 2 at 2.27 Å) and 8 Fe (4 at 2.58 and 4 at 2.69 Å) [FeP₄ tetrahedron, angles 98 to 115°]. P1 has 9 Fe (6 at 2.27 and 3 at 2.37 Å) [PFe₉ tricapped trigonal prism]. P2 has 9 Fe (3 at 2.19 and 6 at 2.45 Å) [PFe₉ tricapped trigonal prism].", "Formation energy: −0.471 eV per atom, from ferromagnetic bcc Fe (space group Im-3m) and black P (space group Cmce; measured enthalpies usually start from red P or else from white P, which lies higher).", "Magnetism: ferromagnetic, with a net moment of 2.95 μB per formula unit (μ₀M = 1.032 T). The moments within atomic spheres, whose radii are about 0.4 of each atom's shortest bond and so grow with it, are Fe1 2.18, Fe2 0.81, P1 −0.04, P2 −0.05 μB.", "This is the lowest state found from 17 collinear starts. On the structure relaxed from parallel spins, rougher runs with fewer k-points give the states these energies in meV per Fe, by the share of pairs that are opposed: parallel, 0; all of Fe1–Fe1 at 3.43 Å (2.1 μB on only half of the Fe), +29; none of Fe2–Fe2 at 2.58 Å, none of Fe1–Fe2 at 2.58 Å, half at 2.69 Å, none of Fe1–Fe1 at 3.43 Å and none of Fe2–Fe2 at 3.79 Å (0.8 to 2.0 μB on only 5/6 of the Fe), +57. With each relaxed and with the full k-points, the best other state lies 13.0 meV per Fe higher. The list leaves out further states, from +67 up.", "Band gap (PBE): none, so it is a metal. The density of states at the Fermi level, averaged over about 0.1 eV, is 0.95 per eV per atom. Its spin polarisation is 67%, in favour of the minority spin."]}, "run_times": {"this_calculation": ["PBE single point, 10 runs: from 5 s (9 atoms, 112 k-points, spin-polarised) to 42 s (9 atoms, 1,134 k-points, spin-polarised) on 4 vCPUs, summing to 3.7 min.", "PBE single point, 4 runs (18 atoms, spin-polarised): from 13 s (567 k-points) to 41 s (180 k-points, light settings) on 16 vCPUs, summing to 98 s.", "PBE relaxation (9 atoms, 539 k-points, spin-polarised, 6 steps): 22 s on 4 vCPUs (AMD EPYC).", "PBE relaxation, 3 runs (18 atoms, spin-polarised): from 17 s to 33 s (both of those: 294 k-points, 6 steps) on 16 vCPUs (AMD EPYC), summing to 81 s.", "PBE single point, 6 runs (spin-polarised, light settings): from 30 s to 2.7 min (both of those: 9 atoms, 360 k-points) on 4 vCPUs, summing to 11 min.", "PBE single point, 2 runs (spin-polarised, light settings): 32 s (18 atoms, 180 k-points) and 51 s (9 atoms, 360 k-points) on 16 vCPUs.", "PBE relaxation, with its SCF unconverged (18 atoms, 294 k-points, spin-polarised, 2 steps): 6.8 min on 16 vCPUs (Intel Xeon).", "PBE relaxation (18 atoms, 294 k-points, spin-polarised, 8 steps): 19 min on 16 vCPUs (Intel Xeon).", "PBE single point with band energies (9 atoms, 1,134 k-points, bands at 204 k-points, spin-polarised): 15 s on 16 vCPUs (Intel Xeon).", "Together these used 9.2 vCPU-hours."]}}